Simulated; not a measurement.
{"formula": "Cr3SnN", "space_group": "P-4m2", "property": "plasma frequency and Fermi velocity", "method": {"name": "r²SCAN", "program": "The DFT code and BoltzTraP2 26.3.1", "known_error": "In our tests on 28 metals, its plasma frequencies missed the measured ones by 13% in the median and were mostly too high, most of all in the magnets Fe and FeSn, at 1.7 and 2.6 times the measured."}, "notes": ["BoltzTraP2 interpolated the bands from 354 irreducible k-points. The sums over the Fermi surface are at 300 K, without spin–orbit coupling. The plasma frequency is Drude's, unscreened. All electrons are taken to have one mean free path λ, which isn't calculated. Correlations that make electrons heavier are left out.", "These are the figures of the magnetic order that is given, and can change much with that order.", "The remaining notes are on the crystal's structure and ground state.", "A non-collinear magnetic order, of which none was calculated, may be lower.", "r²SCAN can give a metal moments that are too large, or that the real one lacks, and can choose the wrong order.", "r²SCAN's large moments on Cr made several metals' volumes over 5% too large in our tests.", "r²SCAN puts the magnetic metals Cr, Fe and Co too low in energy beside many of their compounds, so this crystal's energy above the hull may be too high."], "caution": "The crystal's structure or ground state is in some doubt; see the notes after the results.", "values": {"plasma_frequency_eV": 1.82, "rms_fermi_velocity_1e5_m_per_s": 1.85, "resistivity_times_mean_free_path_1e-16_ohm_m2": 30.2, "lowest_plasma_frequency_eV": 1.38, "highest_plasma_frequency_eV": 2.01, "resistivity_times_mean_free_path_along_best_axis_1e-16_ohm_m2": 26.3, "resistivity_times_mean_free_path_along_worst_axis_1e-16_ohm_m2": 43.4}, "structure": {"cell": {"a": 4.145, "c": 4.035}, "sites": [["Cr", "1a", 0, 0, 0], ["Cr", "2g", 0, 0.5, 0.4602], ["Sn", "1b", 0.5, 0.5, 0], ["N", "1d", 0, 0, 0.5]], "relaxed_in": "r²SCAN", "starting_structure": "a calculated one from the Materials Project"}, "ground_state": {"method": "r²SCAN", "program": "dft", "energy_above_hull_meV_per_atom": 103, "magnetic_order": "antiferromagnetic", "kind_of_order_is_decided_in_this_method": false}, "notes_on_the_results": {"notes": ["The plasma frequency is 2.01 eV in the ab plane and 1.38 along c, with a root mean square of 1.82. On their own k-mesh, these sums have 0.51 states per eV and atom at the Fermi level.", "The resistivity times λ is 26.3 × 10⁻¹⁶ Ω m² in the ab plane and 43.4 along c, with a harmonic mean of 30.2.", "The remaining notes are on the crystal's structure and ground state.", "The crystal's relaxation began in space group Pm-3m with 5 atoms in the primitive cell, and didn't keep that symmetry.", "The magnetic order is undecided, since the lowest states are too close to rank with confidence."]}, "run_times": {"this_property": ["r²SCAN single point with band energies, 5 runs (10 atoms, 648 k-points, spin-polarised): from 18 s (bands at 65 k-points) to 41 s (bands at 320 k-points) on 16 vCPUs (AMD EPYC), summing to 2.5 min.", "BoltzTraP2, band interpolation and Boltzmann transport, 3 runs (10 atoms, 14 bands): from 3 s (147 irreducible k-points) to 4 s (354 irreducible k-points) on 4 vCPUs (Intel Xeon), summing to 11 s.", "Together these used 42 vCPU-minutes."]}}